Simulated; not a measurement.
{"formula": "Ca2Pd3AuSb4", "space_group": "P-4m2", "property": "orbital make-up of the electronic states", "method": {"name": "r²SCAN, with Löwdin's projections of the states", "program": "our DFT code", "known_error": "In our tests on 61 crystals, our DFT code and VASP agreed within 0.05 eV on a centre and 1 point on a share nine times in ten, but another choice of orbitals often changes a share by 10 to 60% of itself, and typically moves a centre by 0.1 eV, or by 0.3 for an early metal's d and 0.7 for a metal's p."}, "notes": ["Our DFT code projects the states on free atoms' orbitals, made orthogonal by Löwdin's method, and our own script averages over energy, so counts and shares are approximate.", "A shell's centre is the mean energy of the middle 80% of its filled states, over all its element's atoms, and its marks are the means around their 10% and 90% points. Its count includes its share of the bonds, so a formally empty shell has one too.", "Energies are from the Fermi level, and states are counted down to −12 eV, or −17 for Sb 5s and Sb 5p. A shell may have gaps between its marks, so its centre is a mean and needn't be a level. Weight in a distant band can pull a mark far out, and the centre too.", "Densities of states are of both spins, and are converged to about 5%, except beside narrow peaks and in dips. Those at the Fermi level are averaged over about 0.1 eV, so beside a steep edge they take in its tail.", "The rest of the states lies in shells that aren't named, such as most elements' outer s, or in no orbital, as between the atoms. Most metals' empty p shells aren't projected on, so their neighbours' counts and shares take in part of that weight.", "The empty d shell of Ca is projected on for the shares, and not for the counts.", "The d shell of Ca is wide enough to take in part of the neighbours' states, so its weight at the Fermi level can be too high.", "These states are calculated without spin–orbit coupling, which would split Au 5d and Sb 5p."], "structure": {"cell": {"a": 4.565, "c": 11.078}, "sites": [["Ca", "2g", 0, 0.5, 0.2365], ["Pd", "1a", 0, 0, 0], ["Pd", "2g", 0, 0.5, 0.6296], ["Au", "1b", 0.5, 0.5, 0], ["Sb", "1c", 0.5, 0.5, 0.5], ["Sb", "1d", 0, 0, 0.5], ["Sb", "2g", 0, 0.5, 0.863]], "relaxed_in": "r²SCAN", "starting_structure": "a calculated one from the Alexandria database"}, "values": {"filled_shells": {"Pd 4d": {"electrons_per_atom": 9.4, "centre_eV": -3.4, "lower_mark_eV": -5.0, "upper_mark_eV": -1.7}, "Au 5d": {"electrons_per_atom": 9.7, "centre_eV": -5.09, "lower_mark_eV": -5.9, "upper_mark_eV": -3.1}, "Sb 5s": {"electrons_per_atom": 1.7, "centre_eV": -9.72, "lower_mark_eV": -11.4, "upper_mark_eV": -2.9}, "Sb 5p": {"electrons_per_atom": 3.7, "centre_eV": -3.5, "lower_mark_eV": -6.1, "upper_mark_eV": -0.7}}, "states_at_the_fermi_level_per_eV_per_atom": 0.32, "mean_states_per_eV_per_atom_in_ranges_from_the_fermi_level": {"−1.5 to 0 eV": 0.51, "−0.3 to 0 eV": 0.34, "0 to 0.3 eV": 0.34, "0 to 1.5 eV": 0.29}, "shares_at_the_fermi_level_percent": {"Sb 5p": 49, "Pd 4d": 21, "Ca 3d": 11, "Sb 5s": 5, "Au 5d": 4, "the rest": 10}, "states_at_the_fermi_level_per_eV_per_atom_of_its_element": {"Ca 3d": 0.18, "Pd 4d": 0.22, "Au 5d": 0.11, "Sb 5s": 0.04, "Sb 5p": 0.39}}, "ground_state": {"method": "r²SCAN", "program": "our DFT code", "energy_above_hull_meV_per_atom": 67, "magnetic_order": "none"}, "notes_on_the_results": {"notes": ["Within 1.5 eV of the Fermi level the density of states, per eV and atom and averaged over about 0.1 eV, is highest (0.71) at the lower end of that range. Within 1.5 eV of the Fermi level it is lowest (0.16) at +1.40 eV."]}, "run_times": {"this_property": ["Our DFT code, r²SCAN single point with density of states, 2 runs (10 atoms, 256 k-points, 1,350-point k-mesh for the density of states): 43 to 46 s each on 16 vCPUs (AMD EPYC).", "Of these, the runs added for the analysis of the shells (methods run: r²SCAN) used 11 vCPU-minutes.", "Of these, the runs added for the analysis of the Fermi level (methods run: r²SCAN) used 12 vCPU-minutes.", "A calculation may also rest on runs that weren't added for it."]}}